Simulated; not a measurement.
{"formula": "Zn2GeSiN4", "space_group": "I-4", "property": "point defect", "of": {"defect": "Si on Ge's site"}, "method": {"name": "HSE06 supercell at one k-point, with the atoms held where r²SCAN left them after a search in PBEsol, and corrected for its size", "program": "VASP 6.6.1, with our DFT code for the band gap and the permittivities, and pydefect 0.10.1 for the correction", "known_error": "This sort of defect wasn't checked systematically, but donors' levels deeper than 0.1 eV were 0.3 eV from measured ones on average, and anion vacancies' 0.5 eV."}, "notes": ["Charges from +2 to −2 were calculated, in a supercell of 80 atoms whose images lie 9.6 Å apart. There, at one mean-value k-point, away from Γ, VASP relaxed 15 defect structures with PBEsol, and then, with r²SCAN, the best at each charge that the defect held. A relaxation stops, often at its first step in the second functional, once it is predicted to gain under 4 meV more in the first or 8 meV in the second, and that gain is counted. One that runs out of steps may have up to 50 meV left. The size correction (after Kumagai and Oba) uses a static permittivity of 9.5 to 9.8 by axis.", "VASP then ran HSE06 on one of the defect's structures and on the perfect cell, with the atoms held. Those are the states that were stable in r²SCAN or might become so, and the hybrid hasn't tested any other charge. The valence-band top is the perfect cell's highest level, moved by r²SCAN's step from its k-point to the true top, and the gap of 4.0 eV is HSE06's by our DFT code.", "An electron that might trap itself beside it wasn't sought. Only the nearest neighbours are listed, so longer bonds may be left out.", "The remaining notes are on the crystal's structure and ground state.", "The gap in r²SCAN is typically 20 to 30% too narrow, by our tests."], "caution": "Some of these results are doubtful; see the notes after them.", "structure": {"cell": {"a": 4.496, "c": 8.515}, "sites": [["Zn", "2a", 0, 0, 0], ["Zn", "2c", 0, 0.5, 0.25], ["Ge", "2b", 0, 0, 0.5], ["Si", "2d", 0, 0.5, 0.75], ["N", "8g", 0.2059, 0.2607, 0.6299]], "relaxed_in": "r²SCAN", "starting_structure": "a calculated one from the Open Quantum Materials Database"}, "values": {"host_band_gap_eV": 4.0, "stable_charges": [0], "transition_levels": []}, "ground_state": {"method": "r²SCAN", "program": "our DFT code", "energy_above_hull_meV_per_atom": 9, "magnetic_order": "none"}, "notes_on_the_results": {"notes": ["The defect is neutral at every Fermi level, with no level found in the gap. No positive state was found to be stable in the gap. No negative state was found to be stable in the gap.", "Counting from the valence-band top, the study from r²SCAN's energies, in the same gap, has no level in the gap.", "At a charge of 0, it has 4 N at 1.76 Å, where Ge had 4 N at 1.86 Å.", "HSE06 often makes so wide a gap too narrow, by a few tenths of an eV or, in the widest, by over 2 eV, so levels may lie further from one edge or both than is given, and one just inside the true gap may be missed.", "Another form of this crystal is 4 meV per atom lower, so this one may be unstable to a distortion that this supercell can't hold."]}, "run_times": {"this_property": ["Our DFT code, r²SCAN single point (8 atoms, 5×5×5 k-mesh): 5 s on 4 vCPUs (AMD EPYC).", "Our DFT code, HSE06 single point with band energies (8 atoms, 75 k-points, bands at 3 k-points): 25 s on 16 vCPUs (AMD EPYC).", "Our DFT code, r²SCAN single point with band energies (8 atoms, 245 k-points, bands at 4 k-points): 7 s on 4 vCPUs (AMD EPYC).", "Our DFT code, r²SCAN DFPT Γ-point phonons, permittivity and Born charges with their ground state (8 atoms, 5×5×5 k-mesh, further k-points of its own for the field's response): 21 s on 16 vCPUs (Intel Xeon).", "pydefect, finite-size charge corrections, 15 runs: 2 to 5 s each on 4 vCPUs (AMD EPYC), summing to 40 s.", "Its runs, timed or not, include those on the perfect crystal, and the semilocal search for the defect's structures."]}}